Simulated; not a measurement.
{"material": "amorphous Ge₁₂Sn₁₁Te₃₉Se₃₈", "nominal_atomic_percent": {"Ge": 12.0, "Se": 38.0, "Sn": 11.0, "Te": 39.0}, "how_its_cells_were_made": "A learned potential (a NEP) cooled 6 melts of about 100 atoms (starting temperature 1200 K) at 0.7 K/ps, under 0.3 GPa, and another, PET-MAD, annealed them. VASP, in r²SCAN+rVV10 without spin, then relaxed each glass's atoms and volume at 0 K. The melts were cooled under a load, which was chosen to bring six trial glasses near their measured densities. So fast a quench leaves more disorder than a real glass has, and the composition may really crystallise or unmix.", "cell": "Number 2 of 6. One cell's values scatter about the glass's.", "atoms_in_the_cell": {"Ge": 12, "Se": 38, "Sn": 11, "Te": 39}, "structure": {"method": "A learned potential's quench, last relaxed in r²SCAN+rVV10 by our DFT code.", "cubic_cell_side_angstrom": 14.751, "positions_angstrom": {"Ge": [[2.08, 11.43, 2.33], [11.84, 0.96, 13.67], [5.07, 1.42, 0.05], [9.52, 13.86, 8.13], [3.46, 12.75, 5.41], [10.43, 13.12, 11.55], [4.91, 5.44, 6.1], [4.66, 9.94, 10.25], [8.35, 6.95, 6.71], [1.79, 8.68, 10.26], [7.11, 4.53, 9.22], [3.08, 1.66, 11.77]], "Se": [[3.0, 9.83, 8.56], [0.63, 12.09, 0.61], [6.82, 9.27, 9.52], [5.19, 2.38, 12.63], [12.01, 9.45, 14.23], [0.8, 6.72, 9.47], [6.71, 2.62, 1.26], [9.47, 11.55, 0.86], [12.35, 13.43, 13.01], [6.03, 7.45, 6.6], [4.92, 14.42, 6.34], [3.93, 0.56, 9.82], [7.28, 9.01, 3.12], [4.37, 10.59, 5.31], [2.85, 5.95, 7.16], [3.76, 10.0, 1.43], [7.48, 13.02, 8.94], [8.34, 13.75, 12.47], [5.48, 5.63, 10.46], [10.99, 14.66, 9.82], [4.75, 5.71, 14.54], [5.04, 11.99, 11.32], [11.98, 2.53, 11.91], [10.87, 12.43, 6.77], [7.44, 9.42, 13.27], [9.0, 1.19, 7.07], [3.65, 8.38, 11.78], [5.92, 3.57, 7.33], [1.95, 2.49, 7.04], [1.99, 3.77, 11.2], [3.05, 13.45, 3.16], [10.22, 10.9, 10.87], [8.71, 5.28, 5.1], [14.54, 0.85, 9.9], [13.0, 5.22, 6.24], [1.39, 5.67, 4.25], [9.02, 5.86, 8.78], [9.89, 1.09, 0.3]], "Sn": [[7.17, 4.62, 14.25], [1.79, 0.25, 8.41], [2.34, 10.67, 13.54], [9.49, 10.35, 3.43], [5.83, 11.26, 3.02], [6.97, 10.87, 7.19], [12.32, 11.89, 0.88], [3.65, 4.24, 9.04], [7.61, 11.3, 11.37], [11.17, 5.45, 4.39], [8.25, 13.79, 0.61]], "Te": [[14.7, 10.18, 11.53], [14.0, 13.8, 4.11], [1.46, 5.05, 0.21], [12.84, 12.15, 8.53], [1.24, 12.77, 6.8], [1.51, 12.46, 11.13], [2.54, 7.66, 3.14], [2.64, 1.73, 0.9], [13.02, 11.14, 3.98], [10.97, 7.23, 12.87], [13.55, 9.64, 7.68], [13.61, 1.81, 0.6], [10.74, 3.3, 2.67], [14.49, 3.34, 9.38], [0.97, 7.59, 13.79], [5.5, 13.6, 14.66], [10.9, 4.97, 0.38], [8.46, 7.75, 11.71], [3.64, 1.58, 5.23], [7.91, 2.32, 10.29], [14.08, 3.82, 13.28], [9.52, 9.26, 6.64], [13.51, 7.99, 0.95], [7.71, 0.17, 3.27], [13.01, 1.08, 6.21], [12.0, 14.51, 2.28], [11.66, 8.06, 8.86], [5.07, 4.29, 3.73], [14.44, 5.04, 2.42], [10.46, 1.03, 4.97], [11.58, 8.0, 3.36], [5.14, 6.65, 2.12], [8.24, 12.69, 4.81], [1.94, 0.05, 13.5], [0.88, 10.11, 4.34], [12.06, 3.37, 7.72], [13.27, 6.96, 10.94], [8.65, 6.42, 1.11], [9.2, 3.59, 12.35]]}}, "density": {"method": "The volume that VASP's r²SCAN+rVV10 gave after the learned potential's quench.", "known_error": "It was about 4% under the measured density in 32 chalcogenide glasses and films.", "g_per_cm3": 5.25}, "thermal_conductivity": {"method": "Calculated by the harmonic theory of Allen and Feldman, in r²SCAN+rVV10 without spin, by our plane-wave PAW DFT code. That relaxed the cell's atoms again at its volume, to 0.003 eV/Å, and found its force constants by perturbation theory, at 300 eV and Γ. They were interpolated to 4×4×4 wavevectors. The long-ranged forces of the Born charges are left out in this cell, where the filled and empty levels at that k-point, which may be a defect's, lie within 0.5 eV, and the levels there are smeared by 0.05 eV. A mode's diffusivity sums its couplings to the others by the heat flux, and we gave that sum's delta function a Gaussian's standard deviation of 0.31 meV, which is four spacings of the lower half of the modes. The modes have Bose–Einstein statistics, and the structure is frozen at every temperature. Anharmonicity, the long free paths of sound waves, any electrons' heat and a film's interfaces are left out.", "known_error": "It usually reads low, and it failed its check on changes. For about 35 chalcogenide glasses and films at room temperature, it gave a median of about 0.75 of the measured value, and 0.6 to 1.15 for eight in ten. Most bulk selenides read about 0.7, as did Ge₂Sb₂Te₅, the best-measured film, while one laboratory's films and two Te-rich glasses mostly read high. It followed the changes among bulk Ge–Ga–Se glasses, but among like tellurides it did worse than assuming none. Other temperatures are unchecked, and many such glasses soften or crystallise below 600 K.", "at_300_k_w_per_m_k": 0.148, "along_x_y_and_z_at_300_k_w_per_m_k": [0.153, 0.139, 0.152], "by_temperature_w_per_m_k": {"100 K": 0.139, "150 K": 0.145, "200 K": 0.147, "250 K": 0.148, "300 K": 0.148, "400 K": 0.149, "500 K": 0.149, "600 K": 0.149}}, "run_times": ["r²SCAN+rVV10 relaxation, perturbation theory and Allen–Feldman sums in our DFT code (100 atoms): 1,252 s on 16 vCPUs (AMD EPYC)."]}